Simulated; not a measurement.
{"material": "V₂B₃ on F-terminated diamond(111)", "family": "contacts to diamond", "design": {"semiconductor": "diamond", "face": "(111)", "contact": "V2B3", "termination": "F"}, "name": "V₂B₃ on F-terminated diamond(111)", "semiconductor": "diamond", "semiconductor_face": "(111)", "contact": "V2B3", "contact_structure": "relaxed from COD 1510956", "contact_space_group": "Cmcm", "spin": "none, so any magnetic order is left out", "terminating_element": "F", "segregated_element": null, "method": "Periodic cells of alternating semiconductor and contact, each with two interfaces and its own orientation of the contact, which takes the strain. The learned potential PET-MAD chose each cell's endings and arrangement. Our DFT code then relaxed all but the semiconductor's middle in r²SCAN (PAW, 480 eV). A barrier joins r²SCAN's Fermi level to the bulk's HSE06 band edges through the electrostatic potential in that middle, with spin–orbit coupling in the valence edge. It and the interface energy are means of the cell's two interfaces. The interface energy is against the bulk semiconductor and the strained contact, whose strain energy is the learned potential's, at the chemical potentials given, which are in the middle of any range that is left free, and against the pure element for any added atoms. That with no reservoir has each cell at the potentials that favour it least, of those that the two crystals allow. A relaxation has settled once its forces are under 0.12 eV/Å and the next step promises under 0.03 eV, or once they are under 0.35 eV/Å and two steps have gained under 0.03 eV.", "check_against_measurements": {"summary": "This method failed its comparison with measurements on such contacts. Against published hole barriers of 38 contacts on bare or terminated diamond, it was 0.62 eV off (root mean square), and 0.31 eV too high on average. The difference between two contacts or terminations was 0.66 eV off, which ties with the 0.67 eV of predicting none. Compounds and interface energies are unchecked. That comparison came before terminated faces were made to keep their order, and a rerun of most of those cases was no better. The calculated gap is 5.30 eV, against a measured 5.47 (as quoted by Baumann and Nemanich, Journal of Applied Physics 83, 2072, 1998). So these values are this method's, and aren't known to be a real contact's.", "properties": {}}, "notes": ["with one cell, the barrier is that of the arrangement found, and another search could give a different one", "the interface energy includes the added atoms' binding, against their own gas or crystal, so it can be negative", "every interface is clean and at 0 K; the search lets the outer 3 to 4 Å of each crystal mix, which for a reactive metal can take up most or all of the contact, as that may be only 11 Å thick", "the search is short and can miss the lowest arrangement, and the barriers have no image lowering or band bending", "the k-mesh is shifted to leave out the zone's centre, so states at a band's very edge aren't sampled; a negative barrier means that the Fermi level lies in the band, and its size is rough", "VASP supplied the band edges' small steps from the k-mesh to the true extrema, and the spin–orbit shift", "each face has one terminating atom for each of its outer atoms, and the search favoured arrangements that keep that layer on it under the contact"], "caution": "Some of these results are doubtful; see the notes after them.", "electron_barrier_eV": 0.27, "hole_barrier_eV": 5.03, "hse06_band_gap_eV": 5.3, "interface_energy_J_per_m2": -2.19, "interface_energy_with_no_reservoir_J_per_m2": -1.57, "values_are": "means over the cells", "cells_without_a_result": 0, "barrier_standard_error_eV": 0.23, "barrier_standard_error_is": "from the 0.23 eV by which such a contact's cells usually scatter", "chemical_potentials_against_the_elements_eV": {"C": 0.0, "V": -1.06, "B": -0.71}, "cells": [{"contact_face": "(010)", "contact_strains_percent": [3.1, -1.1], "area_angstrom2": 27.4, "formula": "C100B24F10V18", "electron_barrier_eV": 0.27, "hole_barrier_eV": 5.03, "interface_energy_J_per_m2": -2.19, "rough_electron_barriers_at_the_semiconductors_upper_and_lower_faces_from_the_field_in_its_middle_eV": [0.18, 0.36], "k_mesh": [6, 4, 1], "largest_force_eV_per_angstrom": 0.083, "relaxation_settled": true, "thickest_mixed_layer_angstrom": 0.0, "contact_atoms": 42, "contact_atoms_over_3.6_angstrom_from_the_semiconductors": 42, "structure_from_the_learned_potential": {"lattice_angstrom": [[0.0, 4.361, 0.0], [-6.294, -2.18, 0.0], [-2.586, -1.499, 37.536]], "species": ["V", "V", "V", "B", "B", "B", "B", "B", "B", "V", "V", "V", "F", "F", "F", "F", "F", "C", "C", "C", "C", "C", "C", "C", "C", "C", "C", "C", "C", "C", "C", "C", "C", "C", "C", "C", "C", "C", "C", "C", "C", "C", "C", "C", "C", "C", "C", "C", "C", "C", "C", "C", "C", "C", "C", "C", "C", "C", "C", "C", "C", "C", "C", "C", "C", "C", "C", "C", "C", "C", "C", "C", "C", "C", "C", "C", "C", "C", "C", "C", "C", "C", "C", "C", "C", "C", "C", "C", "C", "C", "C", "C", "C", "C", "C", "C", "C", "C", "C", "C", "C", "C", "C", "C", "C", "C", "C", "C", "C", "C", "C", "C", "C", "C", "C", "C", "C", "F", "F", "F", "F", "F", "V", "V", "V", "B", "B", "B", "B", "B", "B", "V", "V", "V", "B", "B", "B", "B", "B", "B", "V", "V", "V", "V", "V", "V", "B", "B", "B", "B", "B", "B"], "cartesian_positions_angstrom": [[-4.322, -1.05, -16.514], [-0.126, 3.307, -16.513], [-2.224, 1.132, -16.513], [-2.226, 3.309, -15.636], [-0.122, 1.125, -15.635], [-4.324, 1.129, -15.631], [-1.175, 0.037, -14.722], [-3.277, 2.221, -14.719], [-5.373, 0.039, -14.719], [-1.179, 2.214, -14.122], [-3.263, 0.041, -14.112], [-5.379, 2.217, -14.105], [-1.25, 2.182, -11.94], [-2.51, 0.01, -11.917], [-6.279, 2.179, -11.912], [-3.77, 2.181, -11.886], [-5.012, -0.003, -11.881], [-1.265, 2.175, -10.505], [-2.528, -0.004, -10.499], [-3.784, 2.173, -10.49], [-6.293, -2.185, -10.5], [-5.035, -0.005, -10.491], [-1.263, 0.722, -10.033], [-2.522, 2.903, -10.027], [-6.296, 0.722, -10.028], [-5.038, -1.458, -10.011], [-3.782, 0.72, -10.009], [-1.259, 0.726, -8.471], [-2.517, 2.907, -8.47], [-5.039, -1.462, -8.463], [-6.298, 0.721, -8.471], [-3.777, 0.721, -8.462], [-1.258, 3.632, -7.958], [-3.778, -0.732, -7.953], [-6.295, -0.73, -7.955], [-2.518, 1.453, -7.959], [-5.038, 1.448, -7.954], [-6.297, -0.726, -6.415], [-1.26, 3.637, -6.414], [-2.521, 1.458, -6.417], [-3.781, -0.727, -6.412], [-5.041, 1.452, -6.414], [-3.78, 2.18, -5.904], [-0.002, 0.001, -5.901], [-1.262, 2.181, -5.906], [-2.519, 0.003, -5.908], [-5.039, 0.0, -5.9], [-3.774, 2.188, -4.364], [-1.261, 2.182, -4.365], [-0.004, -0.0, -4.361], [-5.032, 0.003, -4.361], [-2.518, 0.003, -4.368], [-5.038, -1.453, -3.853], [-2.514, 2.913, -3.852], [-3.773, 0.734, -3.853], [-0.002, 2.905, -3.853], [-1.261, 0.729, -3.851], [-5.036, -1.454, -2.313], [-2.518, 2.907, -2.313], [-3.777, 0.727, -2.313], [0.0, 2.907, -2.313], [-1.259, 0.727, -2.313], [-3.777, -0.727, -1.799], [-1.259, 3.634, -1.799], [-2.518, 1.454, -1.799], [-5.036, 1.454, -1.799], [0.0, 1.454, -1.799], [-3.777, -0.727, -0.257], [-1.259, 3.634, -0.257], [-2.518, 1.454, -0.257], [-5.036, 1.454, -0.257], [0.0, 1.454, -0.257], [-2.518, 0.0, 0.257], [0.0, 4.361, 0.257], [-1.259, 2.18, 0.257], [-3.777, 2.18, 0.257], [-5.036, 0.0, 0.257], [-2.518, 0.0, 1.799], [0.0, 4.361, 1.799], [-1.259, 2.18, 1.799], [-3.777, 2.18, 1.799], [-5.036, 0.0, 1.799], [-1.259, 0.727, 2.313], [-5.036, -1.454, 2.313], [0.0, 2.907, 2.313], [-2.518, 2.907, 2.313], [-3.777, 0.727, 2.313], [-1.257, 0.726, 3.85], [-5.033, -1.456, 3.853], [0.004, 2.902, 3.853], [-2.518, 2.906, 3.851], [-3.775, 0.726, 3.854], [-2.515, 1.453, 4.362], [-5.034, 1.452, 4.364], [-3.775, -0.726, 4.366], [-1.256, 3.631, 4.361], [-6.292, -0.731, 4.367], [-5.035, 1.448, 5.906], [-2.515, 1.451, 5.904], [-3.774, -0.728, 5.906], [-6.296, -0.728, 5.911], [-1.258, 3.636, 5.905], [-3.776, 2.179, 6.409], [-2.515, -0.002, 6.416], [-6.293, 2.178, 6.421], [-1.258, 2.182, 6.426], [-5.036, -0.005, 6.418], [-3.777, 2.179, 7.955], [-5.038, -0.001, 7.968], [-2.52, -0.001, 7.968], [-6.293, 2.178, 7.982], [-1.26, 2.179, 7.989], [-2.526, 2.906, 8.453], [-5.028, -1.454, 8.446], [-3.779, 0.726, 8.441], [-1.262, 0.723, 8.457], [-6.29, 0.726, 8.457], [-3.778, 0.74, 9.825], [-5.028, -1.461, 9.845], [-2.531, 2.918, 9.85], [-6.291, 0.712, 9.88], [-1.255, 0.717, 9.881], [-3.758, 2.899, 12.055], [-1.65, 0.722, 12.075], [-5.868, 0.716, 12.073], [-3.76, 0.72, 12.664], [-5.854, -1.464, 12.672], [-1.666, 2.902, 12.672], [-4.804, -0.373, 13.585], [-2.715, 1.812, 13.587], [-0.612, 3.99, 13.593], [-0.612, 1.81, 14.467], [-2.71, -0.368, 14.468], [-4.809, 1.807, 14.468], [-4.809, -0.372, 15.326], [-2.712, 1.81, 15.327], [-0.613, 3.99, 15.329], [-5.858, -1.46, 16.255], [-3.76, 0.72, 16.255], [-1.663, 2.901, 16.255], [-3.76, 2.901, 16.929], [-1.662, 0.721, 16.928], [-5.858, 0.72, 16.928], [-5.858, -1.459, 18.563], [-3.76, 0.721, 18.564], [-1.662, 2.902, 18.562], [-3.76, 2.902, 19.235], [-1.662, 0.721, 19.235], [-5.859, 0.722, 19.235], [-4.81, 1.812, 20.162], [-2.711, -0.37, 20.162], [-0.614, 1.812, 20.164]]}, "structure_relaxed_in_r2scan": {"lattice_angstrom": [[0.0, 4.361, 0.0], [-6.294, -2.18, 0.0], [-2.544, -1.418, 39.208]], "species": ["V", "V", "V", "B", "B", "B", "B", "B", "B", "V", "V", "V", "F", "F", "F", "F", "F", "C", "C", "C", "C", "C", "C", "C", "C", "C", "C", "C", "C", "C", "C", "C", "C", "C", "C", "C", "C", "C", "C", "C", "C", "C", "C", "C", "C", "C", "C", "C", "C", "C", "C", "C", "C", "C", "C", "C", "C", "C", "C", "C", "C", "C", "C", "C", "C", "C", "C", "C", "C", "C", "C", "C", "C", "C", "C", "C", "C", "C", "C", "C", "C", "C", "C", "C", "C", "C", "C", "C", "C", "C", "C", "C", "C", "C", "C", "C", "C", "C", "C", "C", "C", "C", "C", "C", "C", "C", "C", "C", "C", "C", "C", "C", "C", "C", "C", "C", "C", "F", "F", "F", "F", "F", "V", "V", "V", "B", "B", "B", "B", "B", "B", "V", "V", "V", "B", "B", "B", "B", "B", "B", "V", "V", "V", "V", "V", "V", "B", "B", "B", "B", "B", "B"], "cartesian_positions_angstrom": [[-4.381, -1.105, -17.542], [-0.185, 3.256, -17.541], [-2.283, 1.075, -17.541], [-2.283, 3.255, -16.632], [-0.185, 1.076, -16.632], [-4.381, 1.076, -16.633], [-1.234, -0.015, -15.706], [-3.332, 2.165, -15.704], [-5.431, -0.014, -15.707], [-1.234, 2.166, -15.15], [-3.334, -0.015, -15.156], [-5.428, 2.167, -15.155], [-1.261, 2.178, -11.892], [-2.515, 0.0, -11.893], [-6.298, 2.179, -11.892], [-3.774, 2.178, -11.894], [-5.034, -0.0, -11.892], [-1.261, 2.18, -10.525], [-2.518, -0.0, -10.526], [-3.777, 2.18, -10.527], [-6.296, -2.182, -10.526], [-5.035, -0.001, -10.525], [-1.259, 0.727, -10.027], [-2.519, 2.907, -10.026], [-6.295, 0.725, -10.026], [-5.037, -1.455, -10.026], [-3.776, 0.726, -10.025], [-1.259, 0.726, -8.48], [-2.518, 2.907, -8.479], [-5.035, -1.456, -8.477], [-6.294, 0.724, -8.478], [-3.777, 0.726, -8.477], [-1.258, 3.633, -7.965], [-3.776, -0.728, -7.964], [-6.294, -0.729, -7.964], [-2.517, 1.453, -7.965], [-5.036, 1.452, -7.963], [-6.293, -0.727, -6.422], [-1.258, 3.632, -6.422], [-2.518, 1.452, -6.424], [-3.777, -0.728, -6.423], [-5.035, 1.452, -6.422], [-3.776, 2.18, -5.91], [0.001, -0.001, -5.909], [-1.259, 2.178, -5.908], [-2.518, -0.001, -5.91], [-5.034, -0.001, -5.909], [-3.776, 2.181, -4.37], [-1.258, 2.18, -4.366], [-0.0, -0.001, -4.368], [-5.034, -0.001, -4.368], [-2.518, -0.0, -4.368], [-5.035, -1.454, -3.855], [-2.518, 2.907, -3.854], [-3.776, 0.728, -3.854], [0.002, 2.906, -3.854], [-1.258, 0.726, -3.854], [-5.036, -1.454, -2.313], [-2.518, 2.907, -2.313], [-3.777, 0.727, -2.313], [0.0, 2.907, -2.313], [-1.259, 0.727, -2.313], [-3.777, -0.727, -1.799], [-1.259, 3.634, -1.799], [-2.518, 1.454, -1.799], [-5.036, 1.454, -1.799], [0.0, 1.454, -1.799], [-3.777, -0.727, -0.257], [-1.259, 3.634, -0.257], [-2.518, 1.454, -0.257], [-5.036, 1.454, -0.257], [0.0, 1.454, -0.257], [-2.518, 0.0, 0.257], [0.0, 4.361, 0.257], [-1.259, 2.18, 0.257], [-3.777, 2.18, 0.257], [-5.036, 0.0, 0.257], [-2.518, 0.0, 1.799], [0.0, 4.361, 1.799], [-1.259, 2.18, 1.799], [-3.777, 2.18, 1.799], [-5.036, 0.0, 1.799], [-1.259, 0.727, 2.313], [-5.036, -1.454, 2.313], [0.0, 2.907, 2.313], [-2.518, 2.907, 2.313], [-3.777, 0.727, 2.313], [-1.26, 0.727, 3.854], [-5.035, -1.454, 3.855], [0.001, 2.907, 3.854], [-2.519, 2.908, 3.854], [-3.776, 0.728, 3.855], [-2.517, 1.455, 4.368], [-5.036, 1.454, 4.368], [-3.777, -0.726, 4.369], [-1.259, 3.634, 4.367], [-6.295, -0.727, 4.367], [-5.037, 1.454, 5.909], [-2.517, 1.454, 5.91], [-3.777, -0.727, 5.91], [-6.295, -0.725, 5.908], [-1.26, 3.636, 5.909], [-3.777, 2.18, 6.422], [-2.518, 0.001, 6.422], [-6.296, 2.182, 6.422], [-1.259, 2.182, 6.422], [-5.036, 0.0, 6.422], [-3.778, 2.181, 7.97], [-5.036, 0.0, 7.971], [-2.519, 0.001, 7.971], [-6.295, 2.182, 7.972], [-1.26, 2.182, 7.973], [-2.519, 2.908, 8.468], [-5.036, -1.453, 8.47], [-3.778, 0.728, 8.469], [-1.26, 0.728, 8.468], [-6.294, 0.728, 8.469], [-3.779, 0.731, 9.838], [-5.038, -1.453, 9.841], [-2.517, 2.909, 9.838], [-6.292, 0.728, 9.844], [-1.26, 0.728, 9.843], [-3.778, 2.928, 12.776], [-1.678, 0.747, 12.772], [-5.877, 0.748, 12.772], [-3.778, 0.747, 13.321], [-5.875, -1.433, 13.322], [-1.68, 2.928, 13.322], [-4.827, -0.342, 14.25], [-2.729, 1.837, 14.25], [-0.631, 4.018, 14.25], [-0.631, 1.838, 15.158], [-2.729, -0.342, 15.159], [-4.827, 1.837, 15.158], [-4.827, -0.343, 15.998], [-2.729, 1.837, 15.998], [-0.631, 4.018, 15.998], [-5.876, -1.433, 16.928], [-3.778, 0.748, 16.928], [-1.68, 2.928, 16.928], [-3.778, 2.928, 17.59], [-1.68, 0.747, 17.59], [-5.876, 0.748, 17.59], [-5.876, -1.433, 19.237], [-3.778, 0.748, 19.237], [-1.68, 2.928, 19.237], [-3.778, 2.928, 19.9], [-1.68, 0.748, 19.899], [-5.876, 0.748, 19.899], [-4.827, 1.837, 20.828], [-2.729, -0.343, 20.828], [-0.631, 1.838, 20.827]]}}], "notes_on_the_results": {"notes": ["at electron barriers under 0.36 eV the Fermi level is inside r²SCAN's own conduction band, whose electrons may hold the barrier up", "the search could add or remove atoms at the chemical potentials given, as if from a reservoir, and the interface energy includes what that gained; had the two crystals been their only source, with pure elements left over, the same cells would give −1.57 J/m², or less if those elements reacted in turn"]}, "run_times": ["structure search with the learned potential PET-MAD (152 atoms): 1,011 s on 16 vCPUs (AMD EPYC).", "r²SCAN relaxation in our DFT code (152 atoms): 425 s on 16 vCPUs (AMD EPYC).", "r²SCAN single point in our DFT code (152 atoms): 334 s on 16 vCPUs (AMD EPYC)."]}